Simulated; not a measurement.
{"formula": "K2Co(SO4)2·6H2O", "space_group": "P2_1/c", "property": "magnetic ground state among collinear orders", "method": {"name": "r²SCAN+U (U = 2.3 eV on Co)", "program": "dft", "known_error": "On oxides and halides with a U in our tests, it told rightly whether a magnet has a net moment or is an antiferromagnet in 158 of 184, missed measured ordered moments by 0.3 μB on average, and gave an order to 10 of 11 that really have none. Its competing phases and elements may have used one too. Put on one zero, their energies agreed within 0.13 meV per atom in nine of ten, but about one magnetic run in fifty ended in another state."}, "notes": ["The moments are spins alone, and a site's is that within a sphere whose radius is about 0.4 of its atom's shortest bond.", "In our tests on oxides, the gap in r²SCAN with a U missed measured ones by 0.5 eV on average, and was about as often too wide as too narrow."], "caution": "Some of these results are doubtful; see the notes after them.", "structure": {"cell": {"a": 6.156, "b": 12.103, "c": 8.994, "beta": 104}, "sites": [["K", "4e", 0.3399, 0.1607, 0.6346], ["Co", "2a", 0, 0, 0], ["H", "4e", -0.0088, 0.1929, 0.8567], ["H", "4e", 0.078, 0.6021, 0.7702], ["H", "4e", 0.0907, 0.1217, 0.2566], ["H", "4e", 0.3201, 0.0833, 0.2254], ["H", "4e", 0.3358, 0.563, 0.3915], ["H", "4e", 0.3346, 0.646, 0.5265], ["S", "4e", 0.2793, 0.6327, 0.0858], ["O", "4e", 0.0283, 0.118, 0.8287], ["O", "4e", 0.0551, 0.6694, 0.102], ["O", "4e", 0.1697, 0.1101, 0.1756], ["O", "4e", 0.2584, 0.5747, 0.9388], ["O", "4e", 0.2971, 0.57, 0.4908], ["O", "4e", 0.3815, 0.5565, 0.2131], ["O", "4e", 0.4289, 0.7301, 0.094]], "relaxed_in": "r²SCAN+U (U = 2.3 eV on Co)", "starting_structure": "a measured one from the Crystallography Open Database"}, "values": {"magnetic_order": "ferromagnetic", "kind_of_order_is_decided_in_this_method": false, "net_moment_μB_per_formula_unit": 3.0, "magnetisation_T": 0.11, "site_moments_μB": {"Co": 2.63}}, "ground_state": {"method": "r²SCAN+U", "program": "dft", "energy_above_hull_meV_per_atom": 0}, "notes_on_the_results": {"notes": ["The lowest orders that were compared lie within 1 meV per magnetic atom of each other, so in this method the crystal would order only below about 10 K, if at all, unless other pairs of spins couple more strongly.", "The magnetic order is undecided, since the lowest states are too close to rank with confidence. One of them has opposed spins and no net moment, and the values are for another.", "This is the lowest state found from seven collinear starts. With the full k-points, and relaxed only where that promised a gain, the best other state, in which the share of Co–Co pairs that are opposed is none at 6.16 Å and all at 7.54 Å, lies within 0.1 meV per Co of it.", "The electrons with a U may settle in several states, and this is the lowest that a search found in this cell."]}}